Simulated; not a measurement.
{"material": "RhBi₂ on AlGaSb₂(001)", "family": "metallic compounds on III–V and II–VI semiconductors", "design": {"semiconductor": "AlGaSb2", "face": "(001)", "contact": "RhBi2"}, "name": "RhBi₂ on AlGaSb₂(001)", "semiconductor": "AlGaSb2", "semiconductor_face": "(001)", "contact": "RhBi2", "contact_structure": "relaxed from COD 1540264", "contact_space_group": "P2_1/c", "spin": "none, so any magnetic order is left out", "terminating_element": null, "segregated_element": null, "method": "Periodic cells of alternating semiconductor and contact, each with two interfaces and its own orientation of the contact, which takes the strain. The learned potential PET-MAD chose each cell's endings and arrangement. Our DFT code then relaxed all but the semiconductor's middle in r²SCAN (PAW, 480 eV). That build's own runs of the bulk crystals set its energies and levels against tables of the crystals' lattices, energies of formation and HSE06 band edges. Those tables and the comparison with measurements were made beforehand, with older builds of our DFT code. The potential searched cells 1 and 2 twice, on slabs with 6 and with 12 Å of the contact, and the first structure was kept unless the second was over 0.02 J/m² lower by that potential. A barrier joins r²SCAN's Fermi level to the bulk's HSE06 band edges through the electrostatic potential in that middle, with spin–orbit coupling in the valence edge. It and the interface energy are means of the cell's two interfaces. The interface energy is against the bulk semiconductor and the strained contact, whose strain energy is the learned potential's, at the chemical potentials given, which are in the middle of any range that is left free, and against the pure element for any added atoms. That with no reservoir has each cell at the potentials that favour it least, of those that the two crystals allow with the difference between the two mixed elements held as given. A relaxation has settled once its forces are under 0.12 eV/Å and the next step promises under 0.03 eV, or once they are under 0.35 eV/Å and two steps have gained under 0.03 eV.", "check_against_measurements": {"summary": "This method failed its comparison with measurements on such contacts. Against 47 published barriers of cleanly laid contacts on III–V crystals, nearly all pure metals and two on an antimony-covered face, it was 0.30 eV off (root mean square), and 0.19 eV too low on average. The difference between two contacts on one crystal was 0.22 eV off, which is worse than the 0.17 eV of predicting none, though the difference between two semiconductors under one metal did beat that. These compounds, the ordered alloys and interface energies are unchecked. So these values are this method's, and aren't known to be a real contact's.", "properties": {}}, "notes": ["every interface is clean and at 0 K; the search lets the outer 3 to 4 Å of each crystal mix, which for a reactive metal can take up most or all of the contact, as that may be only 11 Å thick", "the search is short and can miss the lowest arrangement, and the barriers have no image lowering or band bending", "the k-mesh is shifted to leave out the zone's centre, so states at a band's very edge aren't sampled; a negative barrier means that the Fermi level lies in the band, and its size is rough", "VASP supplied the band edges' small steps from the k-mesh to the true extrema, and the spin–orbit shift", "the two mixed elements' chemical potentials differ as the energies of formation of AlSb and GaSb do, or as nearly as the contact allows", "AlGaSb₂ is an ordered crystal, which stands for the alloy with equal parts", "a parent compound's calculated gap is 0.2 to 0.4 eV too narrow, so this crystal's is probably narrower than the real alloy's"], "caution": "Some of these results are doubtful; see the notes after them.", "electron_barrier_eV": 0.59, "hole_barrier_eV": 0.26, "hse06_band_gap_eV": 0.85, "interface_energy_J_per_m2": 0.66, "interface_energy_with_no_reservoir_J_per_m2": 0.75, "values_are": "means over the cells", "cells_without_a_result": 0, "barrier_standard_error_eV": 0.08, "barrier_standard_error_is": "from the 0.14 eV by which such a contact's cells usually scatter", "chemical_potentials_against_the_elements_eV": {"Al": -0.3, "Ga": -0.23, "Sb": -0.23, "Rh": -0.33, "Bi": -0.16}, "cells": [{"contact_face": "(100)", "contact_strains_percent": [0.5, -1.6], "area_angstrom2": 95.0, "formula": "Al25Bi47Ga21Rh25Sb45", "electron_barrier_eV": 0.59, "hole_barrier_eV": 0.26, "interface_energy_J_per_m2": 0.66, "rough_electron_barriers_at_the_semiconductors_upper_and_lower_faces_from_the_field_in_its_middle_eV": [0.54, 0.64], "k_mesh": [4, 4, 1], "largest_force_eV_per_angstrom": 0.092, "relaxation_settled": true, "thickest_mixed_layer_angstrom": 1.9, "contact_atoms": 72, "contact_atoms_over_3.6_angstrom_from_the_semiconductors": 50, "structure_from_the_learned_potential": {"lattice_angstrom": [[4.358, 8.716, 0.0], [-8.716, 4.358, 0.0], [0.738, 0.578, 46.315]], "species": ["Bi", "Bi", "Bi", "Bi", "Bi", "Bi", "Bi", "Bi", "Rh", "Rh", "Rh", "Rh", "Sb", "Bi", "Bi", "Bi", "Rh", "Sb", "Sb", "Sb", "Sb", "Al", "Al", "Al", "Al", "Al", "Al", "Sb", "Sb", "Sb", "Sb", "Sb", "Ga", "Ga", "Ga", "Ga", "Ga", "Sb", "Sb", "Sb", "Sb", "Sb", "Al", "Al", "Al", "Al", "Al", "Sb", "Sb", "Sb", "Sb", "Sb", "Ga", "Ga", "Ga", "Ga", "Ga", "Sb", "Sb", "Sb", "Sb", "Sb", "Al", "Al", "Al", "Al", "Al", "Sb", "Sb", "Sb", "Sb", "Sb", "Ga", "Ga", "Ga", "Ga", "Ga", "Sb", "Sb", "Sb", "Sb", "Sb", "Al", "Al", "Al", "Al", "Al", "Sb", "Sb", "Sb", "Sb", "Sb", "Ga", "Ga", "Ga", "Ga", "Ga", "Sb", "Sb", "Sb", "Sb", "Sb", "Al", "Ga", "Al", "Al", "Al", "Bi", "Bi", "Bi", "Bi", "Rh", "Rh", "Rh", "Rh", "Bi", "Bi", "Bi", "Bi", "Bi", "Bi", "Bi", "Bi", "Rh", "Rh", "Rh", "Rh", "Bi", "Bi", "Bi", "Bi", "Bi", "Bi", "Bi", "Bi", "Rh", "Rh", "Rh", "Rh", "Bi", "Bi", "Bi", "Bi", "Bi", "Bi", "Bi", "Bi", "Rh", "Rh", "Rh", "Rh", "Bi", "Bi", "Bi", "Bi", "Bi", "Bi", "Bi", "Bi", "Rh", "Rh", "Rh", "Rh"], "cartesian_positions_angstrom": [[-2.964, 5.581, -17.194], [-5.409, 8.382, -17.148], [-3.287, 1.804, -17.133], [3.628, 7.777, -17.116], [-0.079, 7.367, -15.422], [-0.237, 3.697, -15.4], [-6.429, 5.471, -15.442], [-2.505, 10.232, -15.334], [-2.042, 5.55, -14.607], [-6.314, 8.081, -14.543], [0.167, 9.926, -14.53], [-4.025, 12.442, -14.448], [-1.544, 1.228, -14.264], [2.54, 6.4, -14.182], [-4.135, 3.889, -14.155], [-3.617, 7.703, -13.952], [1.584, 8.692, -12.332], [-1.128, 8.891, -12.237], [-6.606, 4.241, -12.238], [-1.486, 4.438, -12.21], [1.463, 4.205, -12.102], [3.856, 8.211, -12.05], [-2.214, 1.919, -10.985], [1.858, 6.689, -10.87], [-1.952, 6.674, -10.808], [-6.643, 6.425, -10.665], [-2.08, 10.823, -10.653], [-4.446, 10.852, -9.377], [-4.293, 6.57, -9.384], [-0.111, 2.096, -9.196], [-4.245, 2.27, -9.192], [-0.009, 6.562, -9.02], [-4.336, 4.448, -7.706], [-4.376, 8.696, -7.748], [-0.012, -0.09, -7.712], [-0.013, 4.292, -7.664], [0.012, 8.813, -7.651], [-6.537, 4.358, -6.152], [2.179, 4.358, -6.152], [2.179, 8.716, -6.152], [-2.179, 4.358, -6.152], [-2.179, 8.716, -6.152], [-2.179, 10.896, -4.608], [-6.537, 6.537, -4.608], [2.179, 6.537, -4.608], [-2.179, 2.179, -4.608], [-2.179, 6.537, -4.608], [-4.358, 2.179, -3.064], [-4.358, 6.537, -3.064], [-4.358, 10.896, -3.064], [-0.0, 2.179, -3.064], [-0.0, 6.537, -3.064], [-4.358, 4.358, -1.532], [-4.358, 8.716, -1.532], [0.0, 0.0, -1.532], [-0.0, 4.358, -1.532], [-0.0, 8.716, -1.532], [-6.537, 4.358, 0.0], [2.179, 4.358, 0.0], [2.179, 8.716, 0.0], [-2.179, 4.358, 0.0], [-2.179, 8.716, 0.0], [-2.179, 10.896, 1.544], [-6.537, 6.537, 1.544], [2.179, 6.537, 1.544], [-2.179, 2.179, 1.544], [-2.179, 6.537, 1.544], [-4.358, 2.179, 3.088], [-4.358, 6.537, 3.088], [-4.358, 10.896, 3.088], [-0.0, 2.179, 3.088], [-0.0, 6.537, 3.088], [-4.358, 4.358, 4.62], [-4.358, 8.716, 4.62], [0.0, 0.0, 4.62], [-0.0, 4.358, 4.62], [-0.0, 8.716, 4.62], [-6.537, 4.358, 6.152], [2.179, 4.358, 6.152], [2.179, 8.716, 6.152], [-2.179, 4.358, 6.152], [-2.179, 8.716, 6.152], [-2.2, 10.894, 7.707], [-6.581, 6.53, 7.672], [2.186, 6.545, 7.677], [-2.18, 2.176, 7.685], [-2.141, 6.541, 7.709], [-4.389, 6.48, 9.155], [0.007, 10.773, 9.224], [-4.395, 10.978, 9.247], [-0.023, 2.198, 9.258], [0.066, 6.578, 9.284], [-4.359, 8.703, 10.602], [-4.359, 4.259, 10.654], [0.059, 4.388, 10.783], [-0.113, 0.077, 10.879], [0.046, 8.695, 10.946], [-2.186, 4.488, 12.174], [-6.54, 4.204, 12.202], [-2.298, 8.59, 12.254], [-6.434, 8.702, 12.319], [2.149, 8.948, 12.703], [-5.642, 6.37, 13.469], [3.326, 6.703, 13.648], [-2.868, 10.72, 13.72], [-2.909, 6.434, 13.859], [-1.845, 2.668, 14.019], [-4.668, 3.05, 15.159], [-0.804, 7.988, 15.298], [1.573, 5.047, 15.357], [-7.46, 5.719, 15.434], [1.887, 7.725, 15.61], [-4.596, 5.8, 15.64], [-0.432, 3.328, 15.929], [-2.349, 10.095, 16.011], [-4.487, 8.365, 16.586], [-2.004, 5.422, 16.606], [-4.216, 11.927, 16.607], [-2.395, 1.583, 16.711], [-5.491, 5.146, 18.28], [1.042, 7.282, 18.334], [0.732, 3.523, 18.47], [-1.393, 10.067, 18.548], [-0.984, 5.573, 19.22], [-3.148, 12.113, 19.176], [-5.333, 7.752, 19.218], [1.207, 9.904, 19.322], [-2.688, 7.58, 19.738], [-0.489, 1.035, 19.747], [-5.186, 10.391, 19.701], [-3.031, 3.854, 19.716], [0.239, 5.028, 21.57], [-1.931, 11.575, 21.56], [-5.974, 6.584, 21.57], [0.562, 8.748, 21.648], [-8.002, 4.862, 22.1], [-1.479, 7.029, 22.099], [-5.812, 9.228, 22.064], [-3.631, 2.686, 22.082], [-3.157, 9.093, 22.864], [-0.981, 2.547, 22.883], [-3.514, 5.332, 22.884], [3.045, 7.504, 22.904], [-7.018, 4.952, 24.683], [-0.486, 7.123, 24.692], [2.044, 4.35, 24.657], [-0.116, 10.887, 24.679], [0.006, 2.643, 25.471], [-2.162, 9.193, 25.454], [-4.369, 4.817, 25.478], [2.17, 6.988, 25.49], [-1.715, 4.644, 25.987], [-3.884, 11.19, 25.979], [-4.194, 7.467, 25.923], [2.342, 9.622, 25.99], [-7.5, 6.487, 27.834], [-0.98, 8.665, 27.832], [-5.013, 3.688, 27.858], [1.54, 5.833, 27.856], [-2.677, 10.687, 28.343], [-0.511, 4.115, 28.352], [-4.84, 6.332, 28.264], [1.677, 8.475, 28.354]]}, "structure_relaxed_in_r2scan": {"lattice_angstrom": [[4.358, 8.716, 0.0], [-8.716, 4.358, 0.0], [0.742, 0.585, 46.295]], "species": ["Bi", "Bi", "Bi", "Bi", "Bi", "Bi", "Bi", "Bi", "Rh", "Rh", "Rh", "Rh", "Sb", "Bi", "Bi", "Bi", "Rh", "Sb", "Sb", "Sb", "Sb", "Al", "Al", "Al", "Al", "Al", "Al", "Sb", "Sb", "Sb", "Sb", "Sb", "Ga", "Ga", "Ga", "Ga", "Ga", "Sb", "Sb", "Sb", "Sb", "Sb", "Al", "Al", "Al", "Al", "Al", "Sb", "Sb", "Sb", "Sb", "Sb", "Ga", "Ga", "Ga", "Ga", "Ga", "Sb", "Sb", "Sb", "Sb", "Sb", "Al", "Al", "Al", "Al", "Al", "Sb", "Sb", "Sb", "Sb", "Sb", "Ga", "Ga", "Ga", "Ga", "Ga", "Sb", "Sb", "Sb", "Sb", "Sb", "Al", "Al", "Al", "Al", "Al", "Sb", "Sb", "Sb", "Sb", "Sb", "Ga", "Ga", "Ga", "Ga", "Ga", "Sb", "Sb", "Sb", "Sb", "Sb", "Al", "Ga", "Al", "Al", "Al", "Bi", "Bi", "Bi", "Bi", "Rh", "Rh", "Rh", "Rh", "Bi", "Bi", "Bi", "Bi", "Bi", "Bi", "Bi", "Bi", "Rh", "Rh", "Rh", "Rh", "Bi", "Bi", "Bi", "Bi", "Bi", "Bi", "Bi", "Bi", "Rh", "Rh", "Rh", "Rh", "Bi", "Bi", "Bi", "Bi", "Bi", "Bi", "Bi", "Bi", "Rh", "Rh", "Rh", "Rh", "Bi", "Bi", "Bi", "Bi", "Bi", "Bi", "Bi", "Bi", "Rh", "Rh", "Rh", "Rh"], "cartesian_positions_angstrom": [[-2.995, 5.577, -17.194], [-5.413, 8.407, -17.158], [-3.295, 1.823, -17.132], [3.609, 7.784, -17.122], [-0.074, 7.347, -15.401], [-0.225, 3.698, -15.396], [-6.42, 5.449, -15.427], [-2.522, 10.169, -15.317], [-2.048, 5.529, -14.631], [-6.314, 8.073, -14.566], [0.155, 9.912, -14.553], [-4.018, 12.431, -14.503], [-1.532, 1.23, -14.256], [2.56, 6.379, -14.172], [-4.12, 3.867, -14.149], [-3.652, 7.666, -13.91], [1.563, 8.733, -12.332], [-1.137, 8.871, -12.2], [-6.646, 4.229, -12.241], [-1.473, 4.47, -12.209], [1.486, 4.199, -12.106], [3.831, 8.246, -12.095], [-2.203, 1.941, -10.995], [1.873, 6.711, -10.897], [-1.965, 6.678, -10.775], [-6.622, 6.415, -10.662], [-2.096, 10.818, -10.652], [-4.45, 10.828, -9.358], [-4.289, 6.554, -9.344], [-0.109, 2.108, -9.198], [-4.249, 2.267, -9.202], [0.008, 6.571, -9.021], [-4.333, 4.424, -7.69], [-4.376, 8.688, -7.727], [-0.011, -0.086, -7.714], [-0.008, 4.299, -7.663], [0.016, 8.819, -7.648], [-6.537, 4.358, -6.152], [2.179, 4.358, -6.152], [2.179, 8.716, -6.152], [-2.179, 4.358, -6.152], [-2.179, 8.716, -6.152], [-2.179, 10.896, -4.608], [-6.537, 6.537, -4.608], [2.179, 6.537, -4.608], [-2.179, 2.179, -4.608], [-2.179, 6.537, -4.608], [-4.358, 2.179, -3.064], [-4.358, 6.537, -3.064], [-4.358, 10.896, -3.064], [0.0, 2.179, -3.064], [0.0, 6.537, -3.064], [-4.358, 4.358, -1.532], [-4.358, 8.716, -1.532], [0.0, 0.0, -1.532], [0.0, 4.358, -1.532], [0.0, 8.716, -1.532], [-6.537, 4.358, 0.0], [2.179, 4.358, 0.0], [2.179, 8.716, 0.0], [-2.179, 4.358, 0.0], [-2.179, 8.716, 0.0], [-2.179, 10.896, 1.544], [-6.537, 6.537, 1.544], [2.179, 6.537, 1.544], [-2.179, 2.179, 1.544], [-2.179, 6.537, 1.544], [-4.358, 2.179, 3.088], [-4.358, 6.537, 3.088], [-4.358, 10.896, 3.088], [0.0, 2.179, 3.088], [0.0, 6.537, 3.088], [-4.358, 4.358, 4.62], [-4.358, 8.716, 4.62], [0.0, 0.0, 4.62], [0.0, 4.358, 4.62], [0.0, 8.716, 4.62], [-6.537, 4.358, 6.152], [2.179, 4.358, 6.152], [2.179, 8.716, 6.152], [-2.179, 4.358, 6.152], [-2.179, 8.716, 6.152], [-2.196, 10.897, 7.71], [-6.578, 6.529, 7.674], [2.174, 6.548, 7.682], [-2.178, 2.174, 7.691], [-2.151, 6.541, 7.717], [-4.397, 6.478, 9.169], [0.009, 10.775, 9.226], [-4.399, 10.988, 9.241], [-0.019, 2.221, 9.259], [0.05, 6.585, 9.29], [-4.374, 8.712, 10.586], [-4.352, 4.259, 10.662], [0.064, 4.403, 10.792], [-0.096, 0.089, 10.854], [0.024, 8.701, 10.953], [-2.179, 4.504, 12.19], [-6.54, 4.191, 12.191], [-2.34, 8.601, 12.235], [-6.433, 8.708, 12.326], [2.161, 8.963, 12.653], [-5.643, 6.362, 13.464], [3.29, 6.736, 13.651], [-2.888, 10.729, 13.738], [-2.932, 6.455, 13.854], [-1.852, 2.65, 14.02], [-4.667, 3.048, 15.12], [-0.768, 8.012, 15.316], [1.546, 5.071, 15.348], [-7.458, 5.757, 15.445], [1.91, 7.734, 15.687], [-4.598, 5.797, 15.666], [-0.452, 3.337, 15.945], [-2.334, 10.105, 16.028], [-4.484, 8.37, 16.58], [-2.0, 5.471, 16.609], [-4.203, 11.935, 16.608], [-2.439, 1.618, 16.74], [-5.485, 5.116, 18.276], [1.063, 7.245, 18.369], [0.768, 3.501, 18.463], [-1.337, 10.028, 18.54], [-0.963, 5.524, 19.228], [-3.114, 12.064, 19.133], [-5.307, 7.722, 19.218], [1.247, 9.86, 19.362], [-2.653, 7.545, 19.736], [-0.445, 0.985, 19.743], [-5.159, 10.347, 19.682], [-3.004, 3.805, 19.71], [0.227, 5.034, 21.586], [-1.952, 11.589, 21.566], [-5.966, 6.596, 21.579], [0.558, 8.75, 21.674], [-8.002, 4.881, 22.137], [-1.48, 7.03, 22.137], [-5.823, 9.24, 22.072], [-3.652, 2.691, 22.088], [-3.179, 9.088, 22.861], [-1.011, 2.55, 22.875], [-3.498, 5.339, 22.899], [3.056, 7.517, 22.909], [-6.987, 4.942, 24.692], [-0.468, 7.122, 24.708], [2.035, 4.329, 24.652], [-0.134, 10.878, 24.678], [0.011, 2.604, 25.436], [-2.162, 9.186, 25.435], [-4.351, 4.806, 25.474], [2.179, 6.971, 25.476], [-1.693, 4.622, 25.975], [-3.872, 11.178, 25.96], [-4.192, 7.458, 25.915], [2.336, 9.602, 25.975], [-7.508, 6.522, 27.834], [-0.992, 8.672, 27.834], [-5.024, 3.714, 27.872], [1.532, 5.851, 27.857], [-2.678, 10.7, 28.33], [-0.517, 4.122, 28.357], [-4.849, 6.351, 28.253], [1.673, 8.485, 28.355]]}}, {"contact_face": "(001)", "contact_strains_percent": [0.5, -0.9], "area_angstrom2": 95.0, "formula": "Al24Bi40Ga23Rh21Sb45", "electron_barrier_eV": 0.6, "hole_barrier_eV": 0.25, "interface_energy_J_per_m2": 0.67, "k_mesh": [4, 4, 1], "largest_force_eV_per_angstrom": 0.056, "relaxation_settled": true, "thickest_mixed_layer_angstrom": 0.5, "contact_atoms": 61, "contact_atoms_over_3.6_angstrom_from_the_semiconductors": 37, "structure_from_the_learned_potential": {"lattice_angstrom": [[4.358, 8.716, 0.0], [-8.716, 4.358, 0.0], [2.24, -0.173, 43.997]], "species": ["Bi", "Bi", "Bi", "Bi", "Bi", "Bi", "Rh", "Rh", "Rh", "Bi", "Rh", "Bi", "Bi", "Bi", "Ga", "Ga", "Ga", "Rh", "Sb", "Sb", "Sb", "Sb", "Sb", "Al", "Al", "Al", "Al", "Al", "Sb", "Sb", "Sb", "Sb", "Sb", "Ga", "Ga", "Ga", "Ga", "Ga", "Sb", "Sb", "Sb", "Sb", "Sb", "Al", "Al", "Al", "Al", "Al", "Sb", "Sb", "Sb", "Sb", "Sb", "Ga", "Ga", "Ga", "Ga", "Ga", "Sb", "Sb", "Sb", "Sb", "Sb", "Al", "Al", "Al", "Al", "Al", "Sb", "Sb", "Sb", "Sb", "Sb", "Ga", "Ga", "Ga", "Ga", "Ga", "Sb", "Sb", "Sb", "Sb", "Sb", "Al", "Al", "Al", "Al", "Al", "Sb", "Sb", "Sb", "Sb", "Sb", "Ga", "Ga", "Ga", "Ga", "Ga", "Sb", "Sb", "Sb", "Sb", "Sb", "Al", "Al", "Al", "Al", "Bi", "Bi", "Bi", "Bi", "Rh", "Rh", "Rh", "Rh", "Bi", "Bi", "Bi", "Bi", "Bi", "Bi", "Bi", "Bi", "Rh", "Rh", "Rh", "Rh", "Bi", "Bi", "Bi", "Bi", "Bi", "Bi", "Bi", "Bi", "Rh", "Rh", "Rh", "Rh", "Bi", "Bi", "Bi", "Bi", "Bi", "Bi", "Bi", "Bi", "Rh", "Rh", "Rh", "Rh", "Bi", "Bi"], "cartesian_positions_angstrom": [[-2.875, 2.297, -18.192], [-5.026, 8.852, -17.871], [0.95, 6.385, -16.427], [-5.569, 4.456, -16.398], [0.763, 2.847, -16.169], [-1.649, 9.555, -16.126], [-8.321, 4.563, -15.926], [-1.718, 6.846, -15.879], [-3.875, 2.458, -15.614], [2.106, 9.037, -15.426], [-6.047, 8.896, -15.29], [-1.799, 4.182, -15.242], [-4.271, 6.874, -14.88], [-4.117, 10.754, -14.775], [-1.008, 7.666, -13.676], [0.063, 1.036, -13.59], [-4.485, 3.162, -13.396], [-2.178, 2.2, -13.168], [1.901, 4.38, -12.625], [1.416, 8.448, -12.537], [-1.069, 4.497, -12.283], [-2.923, 8.754, -12.182], [-6.55, 4.354, -12.164], [2.193, 6.461, -10.894], [-6.466, 6.66, -10.834], [-2.108, 6.621, -10.775], [-2.146, 2.196, -10.808], [-2.228, 10.845, -10.68], [0.038, 2.167, -9.262], [-4.317, 6.501, -9.245], [0.064, 6.559, -9.229], [-4.329, 2.18, -9.236], [-4.424, 10.923, -9.21], [-4.367, 4.348, -7.683], [-4.361, 8.702, -7.712], [-0.009, 0.023, -7.681], [-0.005, 4.353, -7.71], [0.017, 8.724, -7.686], [-6.537, 4.358, -6.152], [2.179, 4.358, -6.152], [2.179, 8.716, -6.152], [-2.179, 4.358, -6.152], [-2.179, 8.716, -6.152], [-2.179, 10.896, -4.608], [-6.537, 6.537, -4.608], [2.179, 6.537, -4.608], [-2.179, 2.179, -4.608], [-2.179, 6.537, -4.608], [-4.358, 2.179, -3.064], [-4.358, 6.537, -3.064], [-4.358, 10.896, -3.064], [-0.0, 2.179, -3.064], [-0.0, 6.537, -3.064], [-4.358, 4.358, -1.532], [-4.358, 8.716, -1.532], [0.0, 0.0, -1.532], [-0.0, 4.358, -1.532], [-0.0, 8.716, -1.532], [-6.537, 4.358, 0.0], [2.179, 4.358, 0.0], [2.179, 8.716, 0.0], [-2.179, 4.358, 0.0], [-2.179, 8.716, 0.0], [-2.179, 10.896, 1.544], [-6.537, 6.537, 1.544], [2.179, 6.537, 1.544], [-2.179, 2.179, 1.544], [-2.179, 6.537, 1.544], [-4.358, 2.179, 3.088], [-4.358, 6.537, 3.088], [-4.358, 10.896, 3.088], [-0.0, 2.179, 3.088], [-0.0, 6.537, 3.088], [-4.358, 4.358, 4.62], [-4.358, 8.716, 4.62], [0.0, 0.0, 4.62], [-0.0, 4.358, 4.62], [-0.0, 8.716, 4.62], [-6.537, 4.358, 6.152], [2.179, 4.358, 6.152], [2.179, 8.716, 6.152], [-2.179, 4.358, 6.152], [-2.179, 8.716, 6.152], [-2.204, 10.901, 7.674], [-6.524, 6.53, 7.666], [2.226, 6.547, 7.689], [-2.173, 2.182, 7.707], [-2.227, 6.523, 7.722], [0.025, 6.549, 9.173], [-4.397, 2.321, 9.2], [0.047, 2.073, 9.215], [-4.326, 10.923, 9.283], [-4.437, 6.444, 9.296], [-0.021, 8.826, 10.593], [0.046, 4.294, 10.622], [-4.417, 8.679, 10.712], [-8.537, 4.345, 10.942], [-4.568, 4.323, 11.024], [2.178, 8.916, 12.108], [-2.178, 8.54, 12.112], [-2.114, 4.422, 12.18], [2.133, 4.412, 12.282], [-6.61, 4.147, 12.889], [1.37, 6.726, 13.319], [-1.36, 6.55, 13.672], [-1.899, 2.312, 13.734], [-2.724, 10.337, 13.932], [-5.978, 7.826, 15.09], [0.211, 9.907, 15.136], [-3.522, 4.866, 15.199], [3.095, 7.162, 15.376], [-6.18, 5.154, 15.447], [0.247, 7.165, 15.496], [-3.972, 9.529, 15.95], [-1.983, 2.811, 16.074], [-0.049, 1.022, 16.219], [-2.34, 7.466, 16.305], [0.163, 4.605, 16.461], [-2.017, 11.364, 16.651], [-5.485, 5.824, 18.106], [1.037, 8.024, 18.075], [-3.066, 3.225, 18.497], [-5.234, 9.759, 18.396], [-1.312, 1.164, 18.656], [-3.517, 7.701, 18.721], [-5.671, 3.276, 19.232], [0.861, 5.443, 19.101], [0.745, 2.766, 19.386], [-1.433, 9.294, 19.442], [-4.031, 12.266, 19.702], [-1.822, 5.736, 19.715], [-4.54, 7.79, 21.284], [-2.355, 1.237, 21.261], [-4.925, 4.22, 21.621], [1.595, 6.385, 21.528], [1.47, 3.704, 21.817], [-0.703, 10.249, 21.842], [3.664, 7.985, 22.28], [-2.859, 5.844, 22.303], [-1.15, 3.762, 22.523], [-3.328, 10.286, 22.568], [-7.416, 5.484, 22.835], [-0.86, 7.678, 22.846], [2.209, 4.41, 24.421], [-4.276, 2.227, 24.409], [-4.005, 6.186, 24.727], [2.507, 8.275, 24.703], [-2.318, 4.107, 24.942], [-4.491, 10.588, 24.991], [-6.628, 6.185, 25.414], [-0.094, 8.386, 25.446], [-0.28, 5.73, 25.689], [-6.756, 3.465, 25.656]]}, "structure_relaxed_in_r2scan": {"lattice_angstrom": [[4.358, 8.716, 0.0], [-8.716, 4.358, 0.0], [2.25, -0.159, 43.979]], "species": ["Bi", "Bi", "Bi", "Bi", "Bi", "Bi", "Rh", "Rh", "Rh", "Bi", "Rh", "Bi", "Bi", "Bi", "Ga", "Ga", "Ga", "Rh", "Sb", "Sb", "Sb", "Sb", "Sb", "Al", "Al", "Al", "Al", "Al", "Sb", "Sb", "Sb", "Sb", "Sb", "Ga", "Ga", "Ga", "Ga", "Ga", "Sb", "Sb", "Sb", "Sb", "Sb", "Al", "Al", "Al", "Al", "Al", "Sb", "Sb", "Sb", "Sb", "Sb", "Ga", "Ga", "Ga", "Ga", "Ga", "Sb", "Sb", "Sb", "Sb", "Sb", "Al", "Al", "Al", "Al", "Al", "Sb", "Sb", "Sb", "Sb", "Sb", "Ga", "Ga", "Ga", "Ga", "Ga", "Sb", "Sb", "Sb", "Sb", "Sb", "Al", "Al", "Al", "Al", "Al", "Sb", "Sb", "Sb", "Sb", "Sb", "Ga", "Ga", "Ga", "Ga", "Ga", "Sb", "Sb", "Sb", "Sb", "Sb", "Al", "Al", "Al", "Al", "Bi", "Bi", "Bi", "Bi", "Rh", "Rh", "Rh", "Rh", "Bi", "Bi", "Bi", "Bi", "Bi", "Bi", "Bi", "Bi", "Rh", "Rh", "Rh", "Rh", "Bi", "Bi", "Bi", "Bi", "Bi", "Bi", "Bi", "Bi", "Rh", "Rh", "Rh", "Rh", "Bi", "Bi", "Bi", "Bi", "Bi", "Bi", "Bi", "Bi", "Rh", "Rh", "Rh", "Rh", "Bi", "Bi"], "cartesian_positions_angstrom": [[-2.872, 2.305, -18.197], [-5.038, 8.839, -17.887], [0.926, 6.408, -16.441], [-5.603, 4.473, -16.389], [0.72, 2.868, -16.151], [-1.701, 9.595, -16.123], [-8.356, 4.595, -15.985], [-1.744, 6.871, -15.907], [-3.906, 2.465, -15.644], [2.076, 9.049, -15.453], [-6.076, 8.914, -15.33], [-1.839, 4.216, -15.228], [-4.314, 6.89, -14.87], [-4.187, 10.814, -14.773], [-1.021, 7.718, -13.717], [0.074, 0.993, -13.606], [-4.481, 3.16, -13.407], [-2.172, 2.194, -13.184], [1.869, 4.382, -12.622], [1.404, 8.46, -12.535], [-1.097, 4.488, -12.248], [-2.893, 8.749, -12.161], [-6.548, 4.34, -12.17], [2.202, 6.464, -10.889], [-6.459, 6.65, -10.834], [-2.107, 6.628, -10.738], [-2.126, 2.201, -10.81], [-2.208, 10.842, -10.659], [0.052, 2.157, -9.254], [-4.322, 6.5, -9.228], [0.074, 6.55, -9.216], [-4.307, 2.186, -9.225], [-4.41, 10.909, -9.201], [-4.369, 4.347, -7.673], [-4.356, 8.698, -7.697], [-0.003, 0.013, -7.675], [-0.001, 4.346, -7.701], [0.018, 8.729, -7.68], [-6.537, 4.358, -6.152], [2.179, 4.358, -6.152], [2.179, 8.716, -6.152], [-2.179, 4.358, -6.152], [-2.179, 8.716, -6.152], [-2.179, 10.896, -4.608], [-6.537, 6.537, -4.608], [2.179, 6.537, -4.608], [-2.179, 2.179, -4.608], [-2.179, 6.537, -4.608], [-4.358, 2.179, -3.064], [-4.358, 6.537, -3.064], [-4.358, 10.896, -3.064], [0.0, 2.179, -3.064], [0.0, 6.537, -3.064], [-4.358, 4.358, -1.532], [-4.358, 8.716, -1.532], [0.0, 0.0, -1.532], [0.0, 4.358, -1.532], [0.0, 8.716, -1.532], [-6.537, 4.358, 0.0], [2.179, 4.358, 0.0], [2.179, 8.716, 0.0], [-2.179, 4.358, 0.0], [-2.179, 8.716, 0.0], [-2.179, 10.896, 1.544], [-6.537, 6.537, 1.544], [2.179, 6.537, 1.544], [-2.179, 2.179, 1.544], [-2.179, 6.537, 1.544], [-4.358, 2.179, 3.088], [-4.358, 6.537, 3.088], [-4.358, 10.896, 3.088], [0.0, 2.179, 3.088], [0.0, 6.537, 3.088], [-4.358, 4.358, 4.62], [-4.358, 8.716, 4.62], [0.0, 0.0, 4.62], [0.0, 4.358, 4.62], [0.0, 8.716, 4.62], [-6.537, 4.358, 6.152], [2.179, 4.358, 6.152], [2.179, 8.716, 6.152], [-2.179, 4.358, 6.152], [-2.179, 8.716, 6.152], [-2.203, 10.905, 7.68], [-6.534, 6.532, 7.672], [2.225, 6.547, 7.695], [-2.181, 2.182, 7.71], [-2.219, 6.523, 7.732], [0.033, 6.556, 9.195], [-4.402, 2.327, 9.21], [0.034, 2.08, 9.219], [-4.323, 10.926, 9.286], [-4.441, 6.454, 9.301], [-0.027, 8.833, 10.603], [0.036, 4.299, 10.628], [-4.426, 8.687, 10.712], [-8.539, 4.35, 10.929], [-4.568, 4.337, 11.025], [2.183, 8.931, 12.097], [-2.189, 8.544, 12.115], [-2.117, 4.427, 12.196], [2.126, 4.433, 12.289], [-6.618, 4.168, 12.894], [1.353, 6.758, 13.306], [-1.319, 6.567, 13.66], [-1.89, 2.309, 13.747], [-2.708, 10.35, 13.938], [-5.986, 7.805, 15.064], [0.194, 9.935, 15.099], [-3.554, 4.856, 15.258], [3.068, 7.137, 15.379], [-6.205, 5.147, 15.451], [0.243, 7.189, 15.534], [-3.966, 9.525, 15.928], [-1.979, 2.828, 16.085], [-0.075, 1.012, 16.219], [-2.334, 7.474, 16.306], [0.159, 4.619, 16.463], [-1.999, 11.356, 16.657], [-5.485, 5.811, 18.119], [1.065, 7.992, 18.089], [-3.076, 3.2, 18.506], [-5.228, 9.738, 18.374], [-1.323, 1.151, 18.683], [-3.503, 7.669, 18.728], [-5.679, 3.268, 19.239], [0.877, 5.423, 19.115], [0.734, 2.755, 19.388], [-1.431, 9.282, 19.434], [-4.031, 12.259, 19.699], [-1.812, 5.72, 19.712], [-4.539, 7.77, 21.283], [-2.36, 1.222, 21.277], [-4.935, 4.213, 21.619], [1.6, 6.366, 21.529], [1.478, 3.682, 21.813], [-0.703, 10.231, 21.837], [3.662, 7.976, 22.278], [-2.86, 5.831, 22.302], [-1.151, 3.757, 22.512], [-3.335, 10.264, 22.552], [-7.429, 5.479, 22.824], [-0.87, 7.672, 22.838], [2.224, 4.405, 24.413], [-4.27, 2.231, 24.408], [-4.009, 6.182, 24.724], [2.506, 8.274, 24.706], [-2.31, 4.101, 24.928], [-4.49, 10.588, 24.956], [-6.637, 6.186, 25.4], [-0.098, 8.396, 25.444], [-0.272, 5.733, 25.655], [-6.767, 3.454, 25.638]]}}, {"contact_face": "(10-1)", "contact_strains_percent": [0.5, -5.3], "area_angstrom2": 95.0, "formula": "Al22Bi40Ga20Rh22Sb46", "electron_barrier_eV": 0.59, "hole_barrier_eV": 0.26, "interface_energy_J_per_m2": 0.66, "k_mesh": [4, 4, 1], "largest_force_eV_per_angstrom": 0.058, "relaxation_settled": true, "thickest_mixed_layer_angstrom": 0.1, "contact_atoms": 62, "contact_atoms_over_3.6_angstrom_from_the_semiconductors": 43, "structure_from_the_learned_potential": {"lattice_angstrom": [[4.358, 8.716, 0.0], [-8.716, 4.358, 0.0], [0.185, -0.258, 42.761]], "species": ["Rh", "Rh", "Rh", "Rh", "Bi", "Bi", "Bi", "Bi", "Bi", "Bi", "Bi", "Bi", "Rh", "Al", "Rh", "Rh", "Al", "Sb", "Sb", "Sb", "Sb", "Sb", "Al", "Al", "Al", "Al", "Al", "Sb", "Sb", "Sb", "Sb", "Sb", "Ga", "Ga", "Ga", "Ga", "Ga", "Sb", "Sb", "Sb", "Sb", "Sb", "Al", "Al", "Al", "Al", "Al", "Sb", "Sb", "Sb", "Sb", "Sb", "Ga", "Ga", "Ga", "Ga", "Ga", "Sb", "Sb", "Sb", "Sb", "Sb", "Al", "Al", "Al", "Al", "Al", "Sb", "Sb", "Sb", "Sb", "Sb", "Ga", "Ga", "Ga", "Ga", "Ga", "Sb", "Sb", "Sb", "Sb", "Sb", "Al", "Al", "Al", "Al", "Al", "Sb", "Sb", "Sb", "Sb", "Sb", "Ga", "Ga", "Ga", "Ga", "Ga", "Sb", "Sb", "Sb", "Sb", "Sb", "Sb", "Rh", "Rh", "Rh", "Bi", "Bi", "Bi", "Bi", "Bi", "Bi", "Bi", "Bi", "Rh", "Rh", "Rh", "Rh", "Bi", "Bi", "Bi", "Bi", "Bi", "Bi", "Bi", "Bi", "Rh", "Rh", "Rh", "Rh", "Bi", "Bi", "Bi", "Bi", "Bi", "Bi", "Bi", "Bi", "Rh", "Rh", "Rh", "Rh", "Bi", "Bi", "Bi", "Bi", "Bi", "Bi", "Bi", "Bi"], "cartesian_positions_angstrom": [[-3.207, 1.818, -16.961], [-5.259, 8.396, -16.89], [-4.147, 4.774, -16.905], [2.407, 6.775, -16.71], [1.164, 3.147, -15.846], [-1.048, 9.568, -15.669], [-0.027, 6.376, -15.448], [-6.474, 4.209, -15.528], [2.552, 8.976, -15.212], [-2.774, 3.566, -14.967], [-4.12, 6.77, -14.913], [-4.757, 10.025, -14.679], [-0.371, 4.141, -13.824], [-0.227, 1.806, -13.484], [-2.168, 11.009, -13.466], [-6.44, 6.19, -13.394], [-4.923, 4.174, -12.942], [1.961, 4.508, -12.626], [-1.378, 8.599, -12.477], [1.574, 8.744, -12.257], [-7.778, 4.18, -12.033], [-2.274, 4.466, -11.963], [-6.429, 6.518, -10.962], [-2.047, 10.723, -10.928], [2.172, 6.503, -10.798], [-2.112, 6.738, -10.627], [-2.223, 2.171, -10.647], [-4.287, 10.835, -9.328], [0.093, 2.163, -9.302], [-4.377, 6.6, -9.239], [-0.046, 10.932, -9.162], [0.069, 6.517, -9.145], [-4.364, 4.409, -7.68], [-4.38, 8.748, -7.684], [0.016, -0.03, -7.751], [0.001, 4.292, -7.687], [-0.001, 8.73, -7.665], [-6.537, 4.358, -6.152], [2.179, 4.358, -6.152], [2.179, 8.716, -6.152], [-2.179, 4.358, -6.152], [-2.179, 8.716, -6.152], [-2.179, 10.896, -4.608], [-6.537, 6.537, -4.608], [2.179, 6.537, -4.608], [-2.179, 2.179, -4.608], [-2.179, 6.537, -4.608], [-4.358, 2.179, -3.064], [-4.358, 6.537, -3.064], [-4.358, 10.896, -3.064], [0.0, 2.179, -3.064], [0.0, 6.537, -3.064], [-4.358, 4.358, -1.532], [-4.358, 8.716, -1.532], [0.0, 0.0, -1.532], [0.0, 4.358, -1.532], [0.0, 8.716, -1.532], [-6.537, 4.358, 0.0], [2.179, 4.358, 0.0], [2.179, 8.716, 0.0], [-2.179, 4.358, 0.0], [-2.179, 8.716, 0.0], [-2.179, 10.896, 1.544], [-6.537, 6.537, 1.544], [2.179, 6.537, 1.544], [-2.179, 2.179, 1.544], [-2.179, 6.537, 1.544], [-4.358, 2.179, 3.088], [-4.358, 6.537, 3.088], [-4.358, 10.896, 3.088], [0.0, 2.179, 3.088], [0.0, 6.537, 3.088], [-4.358, 4.358, 4.62], [-4.358, 8.716, 4.62], [0.0, 0.0, 4.62], [0.0, 4.358, 4.62], [0.0, 8.716, 4.62], [-6.537, 4.358, 6.152], [2.179, 4.358, 6.152], [2.179, 8.716, 6.152], [-2.179, 4.358, 6.152], [-2.179, 8.716, 6.152], [-2.127, 10.922, 7.707], [-6.539, 6.541, 7.732], [2.211, 6.536, 7.614], [-2.18, 2.186, 7.745], [-2.232, 6.504, 7.692], [0.017, 6.42, 9.067], [-4.345, 10.987, 9.129], [-4.392, 6.372, 9.311], [-0.007, 2.233, 9.325], [-4.334, 2.238, 9.36], [-4.398, 8.72, 10.491], [-0.104, 8.575, 10.519], [-0.085, 0.031, 10.793], [0.08, 4.448, 10.845], [-3.8, 2.914, 11.95], [-5.698, 5.728, 11.972], [-2.221, 8.472, 12.139], [1.987, 8.521, 12.164], [-6.362, 8.722, 12.274], [-1.767, 5.542, 12.584], [-3.61, 11.424, 12.762], [-4.001, 4.665, 13.626], [2.735, 6.534, 13.746], [-2.739, 1.79, 13.817], [0.107, 2.522, 14.35], [-0.758, 9.434, 14.708], [0.187, 5.972, 14.868], [-6.396, 3.898, 14.946], [2.859, 8.669, 15.465], [-3.63, 6.76, 15.42], [-4.614, 9.629, 15.655], [-2.7, 3.526, 15.809], [-1.307, 7.56, 16.62], [-7.956, 5.414, 16.618], [-0.172, 3.949, 16.724], [-2.273, 10.448, 16.746], [-5.535, 6.064, 17.733], [1.005, 8.189, 17.837], [2.155, 4.846, 17.984], [-4.437, 2.672, 18.131], [-1.658, 5.51, 18.481], [-3.849, 12.014, 18.409], [-0.577, 2.137, 18.698], [-2.735, 8.641, 18.703], [-4.076, 4.882, 19.72], [2.502, 6.997, 19.723], [1.494, 9.916, 19.851], [-5.054, 7.75, 19.822], [0.196, 6.103, 20.852], [-6.386, 3.948, 20.822], [1.272, 2.739, 21.073], [-0.901, 9.275, 21.096], [-2.563, 3.384, 21.525], [-4.728, 9.892, 21.534], [-3.579, 6.579, 21.77], [2.933, 8.707, 21.794], [-0.255, 4.283, 22.792], [-2.454, 10.83, 22.768], [-1.19, 7.205, 22.907], [-7.76, 5.014, 22.911], [2.148, 4.917, 23.909], [-4.436, 2.767, 23.869], [1.097, 8.062, 24.187], [-5.436, 5.995, 24.105], [-2.698, 8.767, 24.647], [-0.598, 2.184, 24.577], [-1.6, 5.413, 24.886], [-3.86, 11.884, 24.845]]}, "structure_relaxed_in_r2scan": {"lattice_angstrom": [[4.358, 8.716, 0.0], [-8.716, 4.358, 0.0], [0.178, -0.237, 42.767]], "species": ["Rh", "Rh", "Rh", "Rh", "Bi", "Bi", "Bi", "Bi", "Bi", "Bi", "Bi", "Bi", "Rh", "Al", "Rh", "Rh", "Al", "Sb", "Sb", "Sb", "Sb", "Sb", "Al", "Al", "Al", "Al", "Al", "Sb", "Sb", "Sb", "Sb", "Sb", "Ga", "Ga", "Ga", "Ga", "Ga", "Sb", "Sb", "Sb", "Sb", "Sb", "Al", "Al", "Al", "Al", "Al", "Sb", "Sb", "Sb", "Sb", "Sb", "Ga", "Ga", "Ga", "Ga", "Ga", "Sb", "Sb", "Sb", "Sb", "Sb", "Al", "Al", "Al", "Al", "Al", "Sb", "Sb", "Sb", "Sb", "Sb", "Ga", "Ga", "Ga", "Ga", "Ga", "Sb", "Sb", "Sb", "Sb", "Sb", "Al", "Al", "Al", "Al", "Al", "Sb", "Sb", "Sb", "Sb", "Sb", "Ga", "Ga", "Ga", "Ga", "Ga", "Sb", "Sb", "Sb", "Sb", "Sb", "Sb", "Rh", "Rh", "Rh", "Bi", "Bi", "Bi", "Bi", "Bi", "Bi", "Bi", "Bi", "Rh", "Rh", "Rh", "Rh", "Bi", "Bi", "Bi", "Bi", "Bi", "Bi", "Bi", "Bi", "Rh", "Rh", "Rh", "Rh", "Bi", "Bi", "Bi", "Bi", "Bi", "Bi", "Bi", "Bi", "Rh", "Rh", "Rh", "Rh", "Bi", "Bi", "Bi", "Bi", "Bi", "Bi", "Bi", "Bi"], "cartesian_positions_angstrom": [[-3.192, 1.777, -16.978], [-5.283, 8.402, -16.918], [-4.13, 4.762, -16.913], [2.406, 6.788, -16.731], [1.17, 3.124, -15.83], [-1.047, 9.549, -15.704], [-0.028, 6.393, -15.47], [-6.456, 4.232, -15.517], [2.58, 8.964, -15.179], [-2.791, 3.511, -14.979], [-4.098, 6.783, -14.928], [-4.783, 10.013, -14.718], [-0.4, 4.133, -13.823], [-0.173, 1.794, -13.488], [-2.132, 11.009, -13.482], [-6.403, 6.208, -13.385], [-4.9, 4.17, -12.963], [1.95, 4.502, -12.631], [-1.42, 8.573, -12.503], [1.504, 8.756, -12.256], [-7.715, 4.199, -12.006], [-2.259, 4.51, -11.96], [-6.432, 6.505, -10.944], [-2.078, 10.698, -10.923], [2.151, 6.51, -10.809], [-2.098, 6.766, -10.574], [-2.231, 2.195, -10.657], [-4.304, 10.829, -9.322], [0.086, 2.172, -9.299], [-4.379, 6.596, -9.218], [-0.058, 10.92, -9.163], [0.078, 6.526, -9.118], [-4.359, 4.397, -7.677], [-4.382, 8.748, -7.671], [0.018, -0.031, -7.75], [0.0, 4.298, -7.674], [0.003, 8.737, -7.65], [-6.537, 4.358, -6.152], [2.179, 4.358, -6.152], [2.179, 8.716, -6.152], [-2.179, 4.358, -6.152], [-2.179, 8.716, -6.152], [-2.179, 10.896, -4.608], [-6.537, 6.537, -4.608], [2.179, 6.537, -4.608], [-2.179, 2.179, -4.608], [-2.179, 6.537, -4.608], [-4.358, 2.179, -3.064], [-4.358, 6.537, -3.064], [-4.358, 10.896, -3.064], [0.0, 2.179, -3.064], [0.0, 6.537, -3.064], [-4.358, 4.358, -1.532], [-4.358, 8.716, -1.532], [0.0, 0.0, -1.532], [0.0, 4.358, -1.532], [0.0, 8.716, -1.532], [-6.537, 4.358, 0.0], [2.179, 4.358, 0.0], [2.179, 8.716, 0.0], [-2.179, 4.358, 0.0], [-2.179, 8.716, 0.0], [-2.179, 10.896, 1.544], [-6.537, 6.537, 1.544], [2.179, 6.537, 1.544], [-2.179, 2.179, 1.544], [-2.179, 6.537, 1.544], [-4.358, 2.179, 3.088], [-4.358, 6.537, 3.088], [-4.358, 10.896, 3.088], [0.0, 2.179, 3.088], [0.0, 6.537, 3.088], [-4.358, 4.358, 4.62], [-4.358, 8.716, 4.62], [0.0, 0.0, 4.62], [0.0, 4.358, 4.62], [0.0, 8.716, 4.62], [-6.537, 4.358, 6.152], [2.179, 4.358, 6.152], [2.179, 8.716, 6.152], [-2.179, 4.358, 6.152], [-2.179, 8.716, 6.152], [-2.128, 10.92, 7.709], [-6.548, 6.547, 7.729], [2.209, 6.534, 7.616], [-2.174, 2.182, 7.744], [-2.241, 6.501, 7.689], [0.008, 6.425, 9.058], [-4.347, 10.996, 9.133], [-4.412, 6.393, 9.32], [-0.006, 2.243, 9.325], [-4.328, 2.23, 9.357], [-4.397, 8.744, 10.508], [-0.111, 8.57, 10.509], [-0.105, 0.035, 10.779], [0.079, 4.462, 10.832], [-3.778, 2.94, 11.939], [-5.681, 5.709, 11.995], [-2.205, 8.421, 12.137], [1.965, 8.515, 12.134], [-6.371, 8.736, 12.276], [-1.766, 5.531, 12.587], [-3.608, 11.482, 12.772], [-3.991, 4.66, 13.652], [2.734, 6.567, 13.745], [-2.748, 1.768, 13.807], [0.173, 2.522, 14.39], [-0.752, 9.438, 14.711], [0.196, 5.988, 14.874], [-6.383, 3.9, 14.965], [2.895, 8.693, 15.469], [-3.589, 6.746, 15.45], [-4.594, 9.629, 15.627], [-2.684, 3.484, 15.793], [-1.276, 7.558, 16.636], [-7.934, 5.41, 16.653], [-0.197, 3.973, 16.738], [-2.263, 10.459, 16.754], [-5.522, 6.061, 17.763], [1.028, 8.207, 17.852], [2.153, 4.855, 17.954], [-4.442, 2.692, 18.132], [-1.679, 5.5, 18.484], [-3.854, 12.006, 18.422], [-0.571, 2.153, 18.693], [-2.727, 8.661, 18.694], [-4.078, 4.872, 19.733], [2.501, 6.972, 19.717], [1.504, 9.958, 19.855], [-5.058, 7.785, 19.811], [0.186, 6.1, 20.857], [-6.386, 3.94, 20.838], [1.285, 2.767, 21.07], [-0.879, 9.296, 21.099], [-2.552, 3.392, 21.541], [-4.714, 9.896, 21.536], [-3.601, 6.597, 21.765], [2.929, 8.716, 21.772], [-0.249, 4.279, 22.795], [-2.44, 10.822, 22.772], [-1.206, 7.229, 22.898], [-7.764, 5.048, 22.897], [2.142, 4.927, 23.903], [-4.424, 2.77, 23.889], [1.08, 8.078, 24.179], [-5.462, 6.007, 24.126], [-2.728, 8.761, 24.64], [-0.604, 2.186, 24.585], [-1.611, 5.423, 24.867], [-3.873, 11.903, 24.8]]}}], "notes_on_the_results": {"notes": ["in cell 3 the two interfaces together are rich in the semiconductor's anions, as the search could choose among a face's endings and add atoms; a real contact with fewer to draw on could have another barrier", "in 1 of its 3 cells the two crystals have mixed, so the interface isn't abrupt: the barrier there is that of the mixed layer found, and not of the contact's own crystal and face, and the interface energy includes the heat of that reaction, as far as this thin cell and short search let it go", "the search could add or remove atoms at the chemical potentials given, as if from a reservoir, and the interface energy includes what that gained; had the two crystals been their only source, with pure elements left over or the alloy's proportions shifted, the same cells would give 0.75 J/m², or less if those elements reacted in turn", "along (001) this ordered alloy is a stack of pure planes, and the search tried only three of each face's four endings, so which parent compound's layer meets the contact, and a surplus of up to a plane, may come from that limit or from only a slight preference"]}, "run_times": ["structure search with the learned potential PET-MAD, 3 runs (150 to 155 atoms): 595 to 740 s each on 16 vCPUs (AMD EPYC).", "r²SCAN relaxation in our DFT code (150 atoms): 165 s on 16 vCPUs (AMD EPYC).", "r²SCAN single point in our DFT code (150 atoms): 213 s on 60 vCPUs (Intel Xeon).", "structure search with the learned potential PET-MAD, 2 runs (153 to 163 atoms): 921 to 935 s each on 16 vCPUs (AMD EPYC).", "r²SCAN relaxation of a contact's cell in our DFT code, 2 runs (153 to 163 atoms): 154 to 193 s each on 32 vCPUs (Intel Xeon).", "r²SCAN single point of a contact's cell in our DFT code (163 atoms): 195 s on 60 vCPUs (AMD EPYC).", "r²SCAN single point of the bulk semiconductor in our DFT code (4 atoms): 7 s on 16 vCPUs (Intel Xeon).", "r²SCAN single points of the bulk references in our DFT code, 6 runs (1 to 12 atoms): 5 to 12 s each on 8 vCPUs (AMD EPYC, Intel Xeon).", "r²SCAN single points of the bulk references in our DFT code (1 atoms): 5 s on 16 vCPUs (AMD EPYC).", "r²SCAN single point of a contact's cell in our DFT code (153 atoms): 524 s on 32 vCPUs (Intel Xeon)."]}